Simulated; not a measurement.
{"formula": "HfCo2Zn", "space_group": "P4/mmm", "property": "magnetocrystalline anisotropy and orbital moments", "method": {"name": "r²SCAN with spin–orbit coupling, in the projected form, by second variation, summed by tetrahedra, without the spins' canting", "program": "dft", "known_error": "On 20 ferromagnetic metals in our tests, given their measured structures and orders, it had the measured easy direction for 16 and the anisotropy constant within a factor of two for 10, but another order can reverse its sign. r²SCAN has no unique form for spins that can tilt. On 60 random magnets with small cells, in the DFT code but with smearing, older PAW data and coarser k-meshes, the spin–orbit part in its multicollinear form, which we trust less, differed from the projected form's by a median of 21%, and had the other sign for 6."}, "notes": ["With so heavy an element, second variation can be a third off a self-consistent result.", "The anisotropy is for 0 K, and includes the dipolar energy. We haven't tested the orbital moments against measurements.", "The remaining notes are on the crystal's structure and ground state.", "r²SCAN puts the magnetic metals Cr, Fe and Co too low in energy beside many of their compounds, so one that has been made can seem unstable, most of all where that element is among its competing phases.", "r²SCAN can give a metal moments that are too large, or that the real one lacks, and can choose the wrong order."], "structure": {"cell": {"a": 4.088, "c": 3.216}, "sites": [["Hf", "1a", 0, 0, 0], ["Co", "2e", 0, 0.5, 0.5], ["Zn", "1c", 0.5, 0.5, 0]], "relaxed_in": "r²SCAN", "starting_structure": "a calculated one from the Open Quantum Materials Database"}, "values": {"anisotropy_constant_MJ_per_m3": -0.42, "anisotropy_energy_meV_per_magnetic_atom": -0.071, "easy_plane_at_right_angles_to": "c", "direction_is_clear_of_the_k_point_error": true, "orbital_moments_μB": {"spins along c": {"Co": 0.058}, "spins along a": {"Co": 0.057}}}, "ground_state": {"method": "r²SCAN", "program": "dft", "energy_above_hull_meV_per_atom": 73, "magnetic_order": "antiferromagnetic"}, "notes_on_the_results": {"notes": ["In the calculated order, spins are parallel out to 2.89 Å, and opposed in all of the Co–Co pairs at 3.22 Å and in none at 4.09 Å. The real crystal's pattern can be another.", "Spin–orbit coupling is added to the collinear state by second variation. In r²SCAN the spin moments within atomic spheres are Co ±1.12 μB.", "The spins lie in the plane at right angles to c. Along c they cost 0.071 meV per magnetic atom more, so K = −0.42 MJ/m³, to within about 0.07 from the k-points and how they are summed.", "In meV per magnetic atom, the energy along a less that along c is made of −0.0357 from spin–orbit coupling in second variation with smearing, −0.0246 from removing the smearing and −0.0108 from the dipolar fields between the atoms (without a sample's shape). Half the change in each element's spin–orbit energy is Hf −0.0701, Co +0.0467, Zn −0.0155. That splits what two elements cause together equally between them, and would add up to the first part if second order were exact. The shares leave out what removing the smearing adds, so they are at best a rough guide to which element causes the anisotropy.", "Orbital moments are means over a site's atoms, projected on orthogonalised (Löwdin) atomic orbitals, in second variation, and positive where parallel to the atom's spin.", "The dipolar part is summed over the spin density of the run without spin–orbit coupling. It leaves out each atom's field on itself, taking an atom to be all the points that lie nearest to it. With touching spheres as the atoms, it would be −0.010 meV per magnetic atom, in place of −0.011.", "In its projected form, r²SCAN sees the spin density only along the direction that is being tested, so a tilt of the spins away from that direction has no exchange field. Symmetry lets the spins cant when they lie along some of these directions. The projected form leaves out the energy of that canting, which can exceed the whole anisotropy, and reverse its sign.", "The finest k-mesh has 11,664 points. The directions' energies are summed on it by tetrahedra, which have no smearing but converge more slowly with the k-mesh. The density, the spin and orbital moments and the elements' shares have a Gaussian smearing of 0.1 eV. The PAW data and the cutoff, of 561 eV, are the defaults of the DFT code."]}, "run_times": {"this_property": ["r²SCAN single point (8 atoms, 432 k-points, spin-polarised): 37 s on 4 vCPUs (Intel Xeon).", "NumPy and SciPy, dipolar sum over the spin density: 4 s on 4 vCPUs (Intel Xeon).", "r²SCAN single point with force-theorem magnetic anisotropy, continued from the converged state, 2 runs (8 atoms, 432 k-points, spin-polarised): 3.5 min (3,456-point k-mesh for the non-self-consistent bands) and 8.2 min (11,664-point k-mesh for the non-self-consistent bands) on 4 vCPUs (Intel Xeon).", "Together these used 49 vCPU-minutes."]}}